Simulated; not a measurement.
{"formula": "K2CeSe3", "space_group": "C2/m", "property": "refractive index and optical absorption", "method": {"name": "r²SCAN+rVV10 by independent particles, moved to HSE06's gap, without excitons, local fields, phonons or spin–orbit coupling", "program": "dft", "known_error": "In our tests on 54 crystals with direct gaps over 1.2 eV, it missed the refractive index measured below the gap by 3% on average, while Abbe numbers were about a quarter too high, and absorption near the edge was often only half the measured."}, "notes": ["r²SCAN+rVV10 misplaces the f levels of Ce, so the transitions from or to them are unreliable.", "The onsets share the error of HSE06's gap. In our three tests on gaps that end in an empty f level, HSE06 without spin–orbit coupling lay 0 to 1.1 eV above the measured optical gap.", "Coordinates of k are in the reciprocal axes of the conventional cell.", "The remaining notes are on the crystal's structure and ground state.", "r²SCAN leaves the 4f electron of trivalent Ce at the Fermi level, which can make an insulator a metal. A partly filled 4f shell has several states in r²SCAN, and a calculation can end in one that is up to 0.1 eV per atom above the lowest.", "The gap in r²SCAN+rVV10 is typically 20 to 30% too narrow, by our tests."], "caution": "Some of these results are doubtful; see the notes after them.", "values": {"refractive_index_at_long_wavelengths": 2.37, "electronic_permittivity": 5.64, "refractive_index_at_589_nm": 3.08, "refractive_index_at_589_nm_by_polarisation": {"perpendicular to the ab plane": 2.61, "along b": 3.27, "along a": 3.31}, "birefringence_at_long_wavelengths": 0.206, "birefringence_at_589_nm": 0.695, "abbe_number": null, "onset_of_direct_absorption_at_1_per_μm_eV": 2.15, "onset_above_band_gap_eV": 0.09, "onset_of_direct_absorption_at_10_per_μm_eV": 2.22, "direct_absorption_at_589_nm_per_μm": 0.3, "efficiency_of_an_ideal_solar_cell_0.5_μm_thick_by_direct_absorption_percent": 19.1}, "structure": {"cell": {"a": 7.567, "b": 13.09, "c": 7.915, "beta": 108.74}, "sites": [["K", "2a", 0, 0, 0], ["K", "2d", 0, 0.5, 0.5], ["K", "4g", 0, 0.345, 0], ["Ce", "4h", 0, 0.1678, 0.5], ["Se", "4i", 0.2027, 0, 0.7095], ["Se", "8j", 0.2429, 0.1848, 0.2868]], "relaxed_in": "r²SCAN+rVV10", "starting_structure": "a calculated one, made by putting other elements into a structure from the Materials Project or the Crystallography Open Database and relaxing it with the learned potential PET-OMat"}, "ground_state": {"method": "r²SCAN+rVV10", "program": "dft", "energy_above_hull_meV_per_atom": 0, "magnetic_order": "none"}, "notes_on_the_results": {"notes": ["Every transition is moved up by 0.79 eV, which makes the least direct gap 2.08 eV, as in HSE06. The band gap in HSE06 is 2.06 eV, and without phonons nothing is absorbed between the two.", "The transition across r²SCAN+rVV10's least direct gap, at the zone-boundary point k = (0, 1, 0.5), is forbidden or nearly so: its Kane energy 2|p|²/m is under 0.01 eV. The first transition at that point whose mean Kane energy is 1 eV or more lies 2.86 eV higher.", "The polarisations' onsets lie close together: their spread, from where one reaches 1 per μm to where all do, is 0.05 eV.", "Up to 9 eV, the mean ε₂, smoothed by 0.1 eV, has peaks of 6.0 at 2.5 eV, 4.0 at 4.1 eV, 4.3 at 5.2 eV and 5.8 at 7.6 eV.", "Light of 589 nm lies above the direct gap, so the index there is the real part of a complex one, which we haven't tested and which can change fast with the wavelength. The mean index doesn't rise from 656 nm to 486, where it is 2.75 and 2.68, so it has no Abbe number.", "Sunlight (AM1.5G) offers 13.3 mA/cm² above the band gap of 2.06 eV, of which a film 500 nm thick on a mirror, with no reflection at its front, absorbs 11.8. With only the radiative loss of a perfect absorber with that gap, a film's efficiency would be 19.1%.", "Spin–orbit coupling, which is left out, narrows the band gap by 0.10 eV, and may move the onsets by as much.", "The remaining notes are on the crystal's structure and ground state.", "Its Ce comes out tetravalent, with no moment, which is doubtful in a compound without N, O, F or Cl: in our tests Ce was trivalent in all 30 such compounds that had a gap and a measured structure, though most of their formulas ask for that. So the real crystal, if it exists, may have moments on Ce, and then a narrower gap or none, whatever the method's usual error."]}, "run_times": {"this_property": ["HSE06 single point with band energies (12 atoms, 36 k-points, bands at 4 k-points): 3.0 min on 16 vCPUs (AMD EPYC).", "r²SCAN+rVV10 single point with independent-particle optics (12 atoms, 45 k-points, 167 bands, k·p interpolation between the k-points): 1.7 min on 4 vCPUs (Intel Xeon).", "r²SCAN+rVV10 single point with independent-particle optics (12 atoms, 45 k-points, 1 k-point for the optics, 44 empty bands): 75 s on 4 vCPUs (Intel Xeon).", "Together these used 60 vCPU-minutes."]}}